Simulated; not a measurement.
{"series": "Mo(N(CH3)2)4* → Mo(N(CH3)2)3* + N(CH3)2* on Mo(110)", "what_changes": "the layer that covers the face", "about": "These values are gathered from the members' own records, and the series may have further members that aren't given here. A pair of members is compared in the methods that have both. The methods disagree on it if two put it in opposite orders, each by more than any stated margin, and it's otherwise too close to tell if one is within that margin. Signs are counted likewise. A percentage is null where the mean size is within the margin. Agreement between methods doesn't show that they're right.", "quantities": [{"quantity": "the top above the free molecule, in eV", "methods_and_checks": ["Plane-wave PAW DFT. rev-vdW-DF2 made the structures and vibrations, from starts that learned potentials proposed, and r²SCAN+rVV10, optB88-vdW and RPBE are single points on those structures. optB88-vdW is close kin to rev-vdW-DF2, so their agreement shows little. RPBE has no dispersion, so it binds large fragments too weakly, to the slab and to each other. A star marks what is adsorbed. Energies are electronic, with no zero-point energy unless they say so. PET-MAD ran with D3 dispersion. A covered cell keeps its whole layer, and no barrier to getting through that is counted. Against 15 barriers of small molecules on Ru, Rh, Ir and NiAl, derived from measurements (three are those of functionals that match molecular beams, one of them RPBE), the mean absolute error was 0.41 eV (46% of the mean size) in rev-vdW-DF2, 0.50 (55%) in r²SCAN+rVV10, 0.35 (39%) in optB88-vdW and 0.16 (18%) in RPBE. On average rev-vdW-DF2 put the 7 from the gas 0.56 eV (77%) too low, the 5 splittings on the surface 0.29 eV (31%) too low and the 3 recombinations 0.28 eV (22%) too high. In rev-vdW-DF2, 29 differences between them of over 0.2 eV (0.87 on average) were 58% off, and 86% had the right sign. So rev-vdW-DF2 missed our pass mark (0.2 eV and 25%, with differences under 50% off and 85% right in sign). RPBE met it. Trends between faces are barely tested. No measured case had a halogen, a precursor or a large ligand, or was on Mo or a silicide. That check is of clean faces. Among spectators only two values were checked, water's binding among O on Ru and CO's barrier to burning among O on Rh (with 0.44 of a layer, against the measured 0.5), and the mean absolute error was 0.18 eV (20% of the mean size) in rev-vdW-DF2, 0.33 (37%) in r²SCAN+rVV10, 0.18 (21%) in optB88-vdW and 0.27 (30%) in RPBE. These are too few for a pass."], "members": [{"member": "none", "rev-vdW-DF2": -3.96, "r²SCAN+rVV10": -4.35, "optB88-vdW": -3.94, "RPBE": -0.52}, {"member": "N(CH3)2*, 3 in the cell, or 1.7 a nm²", "note": "Its own record lists doubts.", "rev-vdW-DF2": -3.56, "r²SCAN+rVV10": -3.92, "optB88-vdW": -3.63, "RPBE": 0.22}, {"member": "C2H5*, 6 in the cell, or 3.4 a nm²", "note": "Its own record lists doubts.", "rev-vdW-DF2": -1.86, "r²SCAN+rVV10": -2.18, "optB88-vdW": -2.1, "RPBE": 2.11}, {"member": "N(CH3)2*, 6 in the cell, or 3.4 a nm²", "note": "Its own record lists doubts.", "rev-vdW-DF2": -0.48, "r²SCAN+rVV10": -0.91, "optB88-vdW": -0.55, "RPBE": 4.43}, {"member": "H*, 8 in the cell, or 4.6 a nm²", "note": "Its own record lists doubts.", "rev-vdW-DF2": -3.82, "r²SCAN+rVV10": -4.22, "optB88-vdW": -3.81, "RPBE": -0.37}, {"member": "NH*, 8 in the cell, or 4.6 a nm²", "note": "Its own record lists doubts.", "rev-vdW-DF2": -2.89, "r²SCAN+rVV10": -3.16, "optB88-vdW": -2.95, "RPBE": 0.74}, {"member": "O*, 8 in the cell, or 4.6 a nm²", "note": "Its own record lists doubts.", "rev-vdW-DF2": -3.23, "r²SCAN+rVV10": -3.6, "optB88-vdW": -3.24, "RPBE": 0.38}, {"member": "CH3*, 10 in the cell, or 5.7 a nm²", "note": "Its own record lists doubts.", "rev-vdW-DF2": -0.13, "r²SCAN+rVV10": -0.36, "optB88-vdW": -0.38, "RPBE": 4.17}, {"member": "CO*, 16 in the cell, or 9.1 a nm²", "note": "On the lowest proposed path DFT couldn't converge this step's saddle, so the barrier is only an estimate, which may be too high or too low. Its own record lists doubts.", "r²SCAN+rVV10": -2.39, "optB88-vdW": -2.58, "RPBE": 0.92}, {"member": "NH*, 16 in the cell, or 9.1 a nm²", "note": "Its own record lists doubts. ", "r²SCAN+rVV10": -1.16, "optB88-vdW": -0.61, "RPBE": 3.62}, {"member": "H*, 20 in the cell, or 11.4 a nm²", "note": "Its own record lists doubts.", "rev-vdW-DF2": -2.77, "r²SCAN+rVV10": -3.11, "optB88-vdW": -2.79, "RPBE": 0.87}, {"member": "O*, 20 in the cell, or 11.4 a nm²", "note": "Its own record lists doubts. ", "rev-vdW-DF2": -1.93, "optB88-vdW": -2.15, "RPBE": 1.77}, {"member": "Si*, 20 in the cell, or 11.4 a nm²", "note": "The reactants are still whole on both sides of this saddle, so it only changes how they're bound. Its own record lists doubts.", "rev-vdW-DF2": -1.2, "r²SCAN+rVV10": -1.46, "optB88-vdW": -1.3, "RPBE": 1.02}, {"member": "Zn*, 25 in the cell, or 14.3 a nm²", "note": "Its own record lists doubts.", "rev-vdW-DF2": -0.03, "r²SCAN+rVV10": -0.79, "optB88-vdW": -0.25, "RPBE": 2.58}, {"member": "B*, 42 in the cell, or 24.0 a nm²", "note": "Its own record lists doubts.", "rev-vdW-DF2": -4.25, "r²SCAN+rVV10": -4.35, "optB88-vdW": -4.31, "RPBE": -1.05}]}]}